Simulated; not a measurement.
{"formula": "Sc4FeZn", "space_group": "C2/c", "property": "relaxed structure and formation energy", "method": {"name": "r²SCAN", "program": "dft", "known_error": "On magnetic metals in our tests, it missed measured formation enthalpies by 0.08 eV per atom and volumes by 2% on average. Its competing phases and elements may have used any of our builds. Put on one zero, their energies agreed within 0.13 meV per atom in nine of ten, but about one magnetic run in fifty ended in another state."}, "notes": ["A learned potential took the relaxation's first steps, and DFT finished it. No distortion of lower symmetry was looked for, except any that an order of spins or orbitals brings, so the crystal may be unstable against one.", "The hull is built from a list of measured and predicted phases of these elements, in the same method. Most of those were relaxed by a learned potential and then loosely by DFT, which in a few left the potential's cell as it was.", "In our tests the cohesive energies of 22 transition metals missed by 0.4 eV per atom on average, and a compound carries its elements' errors in proportion.", "The states at the Fermi level are averaged over about 0.1 eV.", "A label such as Sc1 counts that element's sites, in the structure's order.", "The formation energy is relative to hcp Sc (ferromagnetic in r²SCAN, unlike the real metal; the moments lower that metal by about 40 meV per Sc atom), ferromagnetic bcc Fe and hcp Zn.", "Our list of phases has no other structure of this formula, so none was compared.", "r²SCAN puts the magnetic metals Cr, Fe and Co too low in energy beside many of their compounds, so one that has been made can seem unstable, most of all where that element is among its competing phases. In our tests, the formation energies of CoSb, Co₂P, Zr₂Co, HfCo₂, FeGe, FeSi and Cr₃Si lay about 0.1 to 0.2 eV per atom above measured ones, but those of Pt's alloys with Cr or Fe (CrPt₃, FePt, FePt₃ and Fe₃Pt) lay about as far below.", "r²SCAN can give a metal moments that are too large, or that the real one lacks, and can choose the wrong order."], "caution": "Some of these results are doubtful; see the notes after them.", "values": {"formation_energy_eV_per_atom": -0.093, "energy_above_hull_meV_per_atom": 96, "cohesive_energy_eV_per_atom": 3.8, "band_gap_eV": 0.0, "states_at_fermi_level_per_eV_per_atom": 0.7, "unenhanced_sommerfeld_coefficient_mJ_per_K2_per_mol_of_atoms": 1.66, "density_g_per_cm3": 4.05, "volume_Å3_per_atom": 20.55, "magnetic_order": "antiferromagnetic", "kind_of_order_is_decided_in_this_method": true, "net_moment_μB_per_formula_unit": 0.0, "dimensions_of_bonding": 3, "is_polar": false, "nearest_neighbours_Å": {"Sc–Fe": 2.58, "Sc–Zn": 2.83}, "neighbours": {"Sc1": "2 Fe at 2.58 and 2.62 Å, 2 Zn at 2.83 and 3.06 Å and 8 Sc at 3.07 to 3.42 Å", "Sc2": "2 Fe at 2.70 and 2.78 Å, 3 Zn (1 at 2.92, 1 at 3.02 and 1 at 3.49 Å) and 8 Sc at 3.17 to 3.42 Å", "Fe": "8 Sc at 2.58 to 2.78 Å and 2 Fe at 2.77 Å", "Zn": "10 Sc (8 at 2.83 to 3.06 and 2 at 3.49 Å)"}, "lowest_mixture_of_other_formulas": [{"formula": "Sc2Zn", "space_group": "Pnma", "share_of_atoms": 0.5, "formation_energy_eV_per_atom": -0.295, "structure_is_from": "OQMD"}, {"formula": "ScFe2", "space_group": "Fd-3m", "share_of_atoms": 0.25, "formation_energy_eV_per_atom": -0.164, "structure_is_from": "the Materials Project"}, {"formula": "Sc", "share_of_atoms": 0.25}], "energy_above_that_mixture_meV_per_atom": 96}, "structure": {"cell": {"a": 7.939, "b": 11.758, "c": 5.532, "beta": 107.2}, "sites": [["Sc", "8f", 0.1039, 0.1752, 0.0463], ["Sc", "8f", 0.2128, 0.4207, 0.39], ["Fe", "4e", 0, 0.0015, 0.25], ["Zn", "4e", 0, 0.6266, 0.25]], "relaxed_in": "r²SCAN", "before_relaxation": {"source": "a calculated one from the Alexandria database", "space_group": "C2/c", "cell": {"a": 7.895, "b": 11.465, "c": 5.624, "beta": 105.85}, "sites": [["Sc", "8f", 0.1044, 0.1682, 0.0427], ["Sc", "8f", 0.2131, 0.4188, 0.399], ["Fe", "4e", 0, 0.0023, 0.25], ["Zn", "4e", 0, 0.6282, 0.25]]}}, "notes_on_the_results": {"notes": ["In a separate calculation of its elastic constants at 0 K, a strain lowered the structure's energy, so it came out mechanically unstable. These values are for it undistorted."]}, "run_times": {"relaxation_and_ground_state": ["The learned potential PET-OMat, first guess at the structure, which DFT may not use (12 atoms): 11 s on 4 vCPUs (AMD EPYC).", "r²SCAN single point (12 atoms, 36 k-points, spin-polarised): 30 s on 4 vCPUs (AMD EPYC).", "r²SCAN single point, 20 runs: from 8 s (12 atoms, 200 k-points, light settings) to 96 s (24 atoms, 216 k-points, spin-polarised) on 16 vCPUs (AMD EPYC), summing to 14 min.", "r²SCAN relaxation, 3 runs: from 23 s (12 atoms, 160 k-points, 7 steps) to 48 s (24 atoms, 90 k-points, spin-polarised, 4 steps) on 16 vCPUs (AMD EPYC), summing to 1.9 min.", "r²SCAN single point, 4 runs (12 atoms, spin-polarised, light settings): from 35 s (192 k-points) to 59 s (200 k-points) on 16 vCPUs (AMD EPYC), summing to 2.9 min.", "r²SCAN relaxation, 2 runs (12 atoms, 160 k-points, spin-polarised, 9 steps): 5.3 to 5.9 min each on 16 vCPUs (AMD EPYC).", "r²SCAN single point with band energies (24 atoms, 216 k-points, bands at 162 k-points, spin-polarised): 2.3 min on 16 vCPUs (AMD EPYC).", "Together these used 8.6 vCPU-hours."]}}